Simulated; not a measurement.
{"formula": "C10H10N4PtS4", "space_group": "P-1", "property": "band gap", "method": {"name": "HSE06, without phonons or spin–orbit coupling, but for the values that name the coupling", "program": "dft", "known_error": ""}, "notes": ["The change that spin–orbit coupling makes to the gap is from HSE06 made self-consistent with it.", "Coordinates of k are in the reciprocal axes of the conventional cell."], "structure": {"cell": {"a": 6.627, "b": 8.351, "c": 13.46, "alpha": 100.99, "beta": 104.11, "gamma": 96.26}, "sites": [["Pt", "1a", 0, 0, 0], ["Pt", "1d", 0.5, 0, 0], ["C", "2i", 0.0454, 0.5931, 0.2006], ["C", "2i", 0.0887, 0.3086, 0.1916], ["C", "2i", 0.094, 0.4753, 0.3601], ["C", "2i", 0.1128, 0.1686, 0.2427], ["C", "2i", 0.2033, 0.061, 0.4002], ["C", "2i", 0.2344, 0.3662, 0.4098], ["C", "2i", 0.3211, 0.8819, 0.6456], ["C", "2i", 0.3832, 0.9565, 0.7536], ["C", "2i", 0.4082, 0.2318, 0.7186], ["C", "2i", 0.4244, 0.1265, 0.7896], ["N", "2i", 0.0933, 0.4571, 0.25], ["N", "2i", 0.1735, 0.1963, 0.347], ["N", "2i", 0.2686, 0.8152, 0.5571], ["N", "2i", 0.3967, 0.3216, 0.6619], ["H", "2i", 0.0687, 0.5559, 0.6358], ["H", "2i", 0.0542, 0.7012, 0.2617], ["H", "2i", 0.0511, 0.9876, 0.3927], ["H", "2i", 0.1133, 0.4374, 0.854], ["H", "2i", 0.1584, 0.6192, 0.1563], ["H", "2i", 0.1541, 0.6037, 0.4008], ["H", "2i", 0.2205, 0.3659, 0.4887], ["H", "2i", 0.282, 0.1126, 0.4828], ["H", "2i", 0.2994, -0.02, 0.366], ["H", "2i", 0.3997, 0.4092, 0.4148], ["S", "2i", 0.0574, 0.2819, 0.0606], ["S", "2i", 0.0681, 0.974, 0.1695], ["S", "2i", 0.404, 0.822, 0.8375], ["S", "2i", 0.5025, 0.2221, 0.9217]], "relaxed_in": "r²SCAN+rVV10", "starting_structure": "a measured one from the Crystallography Open Database"}, "values": {"band_gap_eV": 0.9, "gap_type": "direct", "valence_top_at": "zone-boundary point k = (0.5, −0.5, 0)", "conduction_bottom_at": "zone-boundary point k = (0.5, −0.5, 0)", "least_direct_gap_eV": 0.9, "band_gap_with_spin_orbit_eV": 0.83, "gap_type_with_spin_orbit": "indirect", "least_direct_gap_with_spin_orbit_eV": 0.86}, "ground_state": {"method": "r²SCAN+rVV10", "program": "dft", "energy_above_hull_meV_per_atom": 247, "band_gap_eV": 0.45, "band_gap_with_spin_orbit_eV": 0.36, "magnetic_order": "none"}, "notes_on_the_results": {"notes": ["The conduction bands are as low at the zone-boundary point k = (−0.5, 0.5, 0.5), to within 0.01 eV.", "The coupling changes the ground state's gap by at most a third, and on average narrows its direct gaps by under a third of the least one, so the bands are taken not to be inverted by it."]}, "run_times": {"this_property": ["HSE06 single point with band energies, 2 runs (58 atoms): 39 s (16 k-points, bands at 5 k-points) and 59 s (18 k-points, bands at 7 k-points) on 32 vCPUs (AMD EPYC).", "HSE06 single point with band energies (58 atoms, 6 k-points, bands at 7 k-points): 55 s on 16 vCPUs (Intel Xeon).", "HSE06 single point, 2 runs (58 atoms): 18 s (16 k-points) and 18 s (18 k-points) on 32 vCPUs (AMD EPYC).", "HSE06 single point (58 atoms, 6 k-points): 30 s on 16 vCPUs (Intel Xeon).", "HSE06+SOC single point with band energies (58 atoms, 18 k-points, bands at 4 k-points): 4.7 min on 32 vCPUs (Intel Xeon).", "Together these used 4.1 vCPU-hours."]}}